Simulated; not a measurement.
{"formula": "Nb2Ir2GaSb", "space_group": "I-42d", "property": "band gap", "method": {"name": "HSE06, without phonons or spin–orbit coupling, but for the values that name the coupling", "program": "dft", "known_error": "In our tests on nine compounds of Pd, Pt or Ir without moments, none an oxide, fluoride or chloride, HSE06 missed the measured gap by 0.3 eV on average, either way."}, "notes": ["In our tests on eight semiconductors of Ru or Ir, HSE06's gaps were 0.3 eV wider than measured on average, and r²SCAN's were the nearer in six.", "The change that spin–orbit coupling makes to the gap is from HSE06 made self-consistent with it."], "values": {"band_gap_eV": 0.97, "gap_type": "direct", "valence_top_at": "Γ", "conduction_bottom_at": "Γ", "least_direct_gap_eV": 0.97, "band_gap_with_spin_orbit_eV": 0.96, "least_direct_gap_with_spin_orbit_eV": 0.96}, "structure": {"cell": {"a": 6.107, "c": 12.198}, "sites": [["Nb", "8c", 0, 0, 0.2445], ["Ir", "8d", 0.2458, 0.25, 0.125], ["Ga", "4a", 0, 0, 0], ["Sb", "4b", 0, 0, 0.5]], "relaxed_in": "r²SCAN", "starting_structure": "a calculated one from the Open Quantum Materials Database"}, "ground_state": {"method": "r²SCAN", "program": "dft", "energy_above_hull_meV_per_atom": 0, "band_gap_eV": 0.55, "band_gap_with_spin_orbit_eV": 0.53, "magnetic_order": "none"}, "notes_on_the_results": {"notes": ["The coupling changes the ground state's gap, and its direct gaps on average, by so little that the bands are taken not to be inverted by it."]}, "run_times": {"this_property": ["HSE06 single point with band energies (12 atoms, 75 k-points, bands at 5 k-points): 43 s on 16 vCPUs (AMD EPYC).", "HSE06+SOC single point (12 atoms, 75 k-points): 4.4 min on 16 vCPUs (AMD EPYC).", "Together these used 82 vCPU-minutes."]}}